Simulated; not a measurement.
{"material": "amorphous Si₈₇Mg₁₃ oxide", "nominal_atomic_percent": {"Mg": 4.53, "O": 65.16, "Si": 30.31}, "how_its_cells_were_made": "The learned potential PET-MAD-S 1.6 cooled 6 melts of about 100 atoms (starting temperature 4300 to 4500 K) at 94 to 99 K/ps, with its pressure corrected to DFT's, to 45% of their starting temperature, and then to 300 K in a few ps. VASP, in r²SCAN+rVV10 without spin, then relaxed each glass's atoms and volume at 0 K. Springs kept the hot anions from pairing. So fast a quench leaves more disorder than a real glass has, and the composition may really crystallise or unmix.", "cell": "Number 2 of 6. One cell's values scatter about the glass's.", "atoms_in_the_cell": {"Mg": 4, "O": 66, "Si": 31}, "structure": {"method": "A learned potential's quench, last relaxed in r²SCAN+rVV10 by our DFT code.", "cubic_cell_side_angstrom": 11.293, "positions_angstrom": {"Mg": [[8.73, 4.36, 2.97], [9.28, 7.18, 9.81], [2.3, 2.91, 4.61], [10.0, 3.04, 5.66]], "O": [[8.2, 8.62, 9.49], [3.54, 8.21, 5.39], [1.43, 7.07, 9.01], [2.64, 1.18, 1.0], [5.32, 3.82, 6.26], [6.14, 1.83, 8.92], [3.66, 0.9, 8.49], [5.44, 4.8, 11.17], [10.2, 6.78, 8.0], [11.26, 3.39, 8.21], [5.09, 8.28, 2.05], [7.76, 11.22, 9.76], [4.84, 4.71, 8.6], [9.3, 6.58, 2.7], [5.25, 5.28, 2.47], [5.77, 2.85, 3.83], [4.02, 7.5, 9.85], [10.14, 6.72, 0.06], [5.11, 8.06, 7.5], [0.94, 5.56, 6.95], [0.7, 3.08, 5.78], [10.05, 3.26, 10.55], [7.53, 4.34, 1.54], [5.8, 6.88, 5.3], [2.83, 5.89, 1.99], [1.11, 3.3, 0.48], [8.52, 0.05, 4.78], [1.44, 10.89, 7.45], [7.69, 6.19, 7.07], [10.79, 0.36, 3.58], [1.93, 7.5, 0.16], [2.71, 3.67, 7.28], [4.88, 0.66, 10.9], [0.43, 6.84, 2.21], [3.73, 5.98, 6.66], [6.93, 9.45, 0.39], [3.94, 2.88, 10.12], [3.25, 9.6, 8.67], [4.04, 10.1, 3.71], [5.98, 0.51, 4.79], [1.13, 2.37, 2.93], [8.99, 4.71, 8.75], [1.68, 9.95, 5.02], [8.36, 7.34, 4.9], [7.31, 4.85, 4.72], [5.05, 0.92, 2.24], [9.85, 2.86, 3.78], [0.68, 8.32, 6.85], [7.6, 2.44, 5.64], [10.6, 10.41, 5.94], [5.73, 9.62, 9.43], [7.55, 8.54, 2.69], [3.52, 1.49, 4.39], [10.36, 1.94, 1.43], [9.7, 4.8, 6.15], [3.26, 4.55, 4.26], [3.74, 10.21, 1.08], [3.39, 3.44, 1.91], [10.38, 4.58, 1.6], [6.79, 6.78, 0.83], [8.85, 2.07, 8.5], [9.82, 9.17, 3.74], [2.9, 5.26, 10.3], [7.39, 0.35, 7.15], [3.83, 10.66, 6.35], [2.47, 8.43, 2.55]], "Si": [[9.8, 3.31, 8.99], [4.97, 1.39, 3.81], [4.3, 4.45, 10.1], [4.68, 1.55, 9.58], [2.1, 2.59, 1.55], [8.79, 7.94, 3.48], [3.29, 9.78, 5.09], [6.58, 8.26, 1.43], [9.17, 5.59, 7.39], [10.79, 3.3, 0.65], [0.77, 9.87, 6.36], [7.22, 9.69, 10.08], [2.57, 6.84, 10.14], [4.1, 0.47, 1.01], [6.42, 3.51, 5.13], [3.85, 9.24, 2.34], [7.33, 0.78, 5.59], [1.92, 7.16, 1.74], [10.41, 6.24, 1.51], [10.83, 1.85, 2.98], [3.05, 10.9, 7.75], [9.92, 10.61, 4.48], [0.55, 6.94, 7.67], [7.54, 1.04, 8.62], [1.08, 3.94, 7.09], [6.28, 5.24, 1.2], [4.13, 4.51, 7.16], [3.73, 4.81, 2.78], [4.53, 7.29, 6.22], [7.27, 6.33, 5.51], [4.57, 8.69, 8.89]]}}, "density": {"method": "The volume that VASP's r²SCAN+rVV10 gave after the learned potential's quench.", "known_error": "It was 4% from the measured density (root mean square) in 45 oxide glasses and dense films.", "g_per_cm3": 2.33}, "thermal_conductivity": {"method": "Calculated by the harmonic theory of Allen and Feldman, in r²SCAN+rVV10 without spin, by our plane-wave PAW DFT code. That relaxed the cell's atoms again at its volume, to 0.003 eV/Å, and found its force constants by perturbation theory, at 500 eV and Γ. They were interpolated to 4×4×4 wavevectors, with the long-ranged forces of the Born charges. A mode's diffusivity sums its couplings to the others by the heat flux, and we gave that sum's delta function a Gaussian's standard deviation of 1.5 meV, which is four spacings of the lower half of the modes. The modes have Bose–Einstein statistics, and the structure is frozen at every temperature. Anharmonicity, the long free paths of sound waves, any electrons' heat and a film's interfaces are left out.", "known_error": "It usually reads low, and it failed its check on films. For about 55 bulk oxide glasses at room temperature, it gave a median 0.8 of the measured value, and 0.65 to 1.1 for eight in ten. About a quarter of those were measured as diffusivities, which we multiplied by our own heat capacities. For 19 oxide and nitride films the median was 0.8 too, but that range was 0.5 to 1.6, and it predicted the changes between one laboratory's films no better than assuming none. In–Zn and In–Ga–Zn oxides read 0.45 to 0.75, and no oxide of Hf or Zr could be checked. Other temperatures are nearly unchecked, and the cold values can be much lower still, as Si₃N₄'s was at 100 K.", "cautions": ["Some of these results are doubtful; see the notes after them."], "at_300_k_w_per_m_k": 0.979, "along_x_y_and_z_at_300_k_w_per_m_k": [1.0, 0.958, 0.975], "by_temperature_w_per_m_k": {"100 K": 0.489, "150 K": 0.679, "200 K": 0.812, "250 K": 0.908, "300 K": 0.979, "400 K": 1.08, "500 K": 1.14, "600 K": 1.18}, "notes_on_the_results": {"cautions": ["In this cell, some interpolated modes away from Γ are imaginary, and are left out."]}}, "dielectric_response": {"method": "Perturbation theory in r²SCAN+rVV10 by our DFT code, on a shifted 2×2×2 mesh, with the ions' part from the harmonic modes at Γ. One soft mode can dominate that part in a cell.", "known_error": "These weren't themselves checked against measurements. In 356 oxide cells both constants were a median 2% above those of a method in VASP, whose static constant erred by about 25% against measured oxides. That one was 1.6 to 1.8 times too high for five of nine films with much La or Zr, and only 0.4 to 0.6 of the four highest measured constants, those of Nb₂O₅, SrTa₂O₆, LaLuO₃ and a bismuth borate.", "electronic_dielectric_constant": 2.23, "static_dielectric_constant": 4.68, "mean_born_charges_e": {"Mg": 1.98, "O": -1.63, "Si": 3.21}}, "run_times": ["r²SCAN+rVV10 relaxation, perturbation theory with a field and Allen–Feldman sums in our DFT code (101 atoms): 420 s on 16 vCPUs (AMD EPYC)."]}